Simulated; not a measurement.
{"material": "AlN with Mg on 16.7% of the cation sites and Hf on 16.7% of the cation sites, as a (0001) film at -1% biaxial strain", "series": ["AlN with 8 Mg on cation sites and 8 X on cation sites, in a cell of 48 formula units, as a film at -1% strain: the element X changes", "AlN with n Mg on cation sites and n Hf on cation sites, in a cell of 48 formula units, as a film at -1% strain: the number n changes", "AlN with 8 Mg on cation sites and 8 Hf on cation sites, in a cell of 48 formula units, as a film: the strain changes", "AlN with 8 X on cation sites and 8 Hf on cation sites, in a cell of 48 formula units, as a film at -1% strain: the element X changes"], "method": "Plane-wave PAW DFT in our DFT code, with static nuclei, in a neutral periodic cell of 48 formula units, Al32Mg8Hf8N48. Structures were searched with the learned potential PET-MAD, which also proposed the steps, and relaxed on r²SCAN+rVV10's forces at the k-point (¼, ¼, ¼). Values in r²SCAN, PBEsol and LDA are each relaxed again in that functional, on its own lattice, and HSE06's are single points on the r²SCAN+rVV10 structures. Energies, gaps and charges are taken on four k-points that include Γ, after a search for lower electronic states, which also tries spin in the main method, and in the others if the gap is narrow. A gap is between the last filled and the first empty level there, a defect's included. The smooth cutoff is centred at 570 eV, or 510 eV in HSE06. The film is a bulk cell with no surfaces, whose plane is held at this strain from the same composition's stress-free wurtzite phase (positive is tensile). Its height is free. The cations are in one fixed quasi-random arrangement. Coordinations are Hoppe's effective ones, with their weighted bond lengths. The dopants' and vacancies' sites aren't searched again in the reversed state, so it can differ in energy. Uniform reversal is a climbing elastic band on which the columns of atoms along c are held in step. The atoms are otherwise free. A barrier is its top over the starting state. That top wasn't tested for a second unstable direction, so a lower way may lie beside it. The polarisation is half the charge that a reversal moves along c, by Berry phases. Those phases, and the images' and the reversed state's energies, are at (¼, ¼, ¼). The steepest slope is the field along c at which the band's own path would run downhill throughout. Nothing is relaxed in a field, so it only estimates the intrinsic coercive field. Real films switch by nuclei and moving walls, at lower fields. The free path holds no atoms, and its barrier depends on the cell's size. It was searched with PET-MAD, on which its way between the saddles rests. The other methods have only the saddle that is highest in the main one.", "known_errors": ["The checks against measurements give mean differences, for r²SCAN+rVV10 unless another method is named. Our marks were set beforehand. A value's is in brackets, and changes between compositions or stresses have to be within 50% of their size, with 80% going the right way.", "The polarisation, against the remanent one of AlScN, AlBN, AlYN, AlGdN, GaScN and ZnMgO films: 7% off on 15 values (mark 10%); the changes are 37% off; 6 of 6 go the right way. This met our marks.", "The steepest slope of a uniform reversal's energy against its polarisation, in stress-free cells, against alloy films' coercive fields: 4.0 times as large on 9 values (mark 50%). This missed our marks. In clamped AlScN it's 6 times. Films switch by nuclei and moving walls.", "That slope's relative changes, against those of coercive fields: the changes are 39% off; 12 of 14 go the right way. This met our marks.", "Barriers have no measured values. Other dopants weren't checked, nor the effects of vacancies.", "VASP's r²SCAN+rVV10 differs by 1% on 6 barriers (of 228 meV per formula unit on average).", "In undoped crystals, on 24 barriers (of 409 meV per formula unit on average), the differences from the RPA are 3% for r²SCAN+rVV10, 4% for r²SCAN, 8% for PBEsol, 4% for LDA and 2% for HSE06.", "The free path is searched twice, the second time harder, and the lower sound one is kept. ", "Our DFT code warns that the Berry phases' mesh is coarse, but 2×2×4 k-points changed 7 polarisations by 0.2% at most.", "Another quasi-random arrangement of the dopants changed 12 uniform barriers by 4% on average, and 19 meV per formula unit at most."], "starting_state": {"r²SCAN+rVV10": {"a_A": 3.203, "c_A": 5.083, "c_over_a": 1.587, "mean_u": 0.3853, "least_and_most_buckling_of_a_column_A": [0.38, 0.69], "volume_per_cation_site_A3": 22.59, "by_element": {"Al": {"coordination": 3.9, "bond_A": 1.895, "bader_charge_e": 2.5}, "Mg": {"coordination": 3.9, "bond_A": 2.05, "bader_charge_e": 1.69}, "Hf": {"coordination": 4.0, "bond_A": 2.034, "bader_charge_e": 2.31}, "N": {"coordination": 3.8, "bond_A": 1.932, "bader_charge_e": -2.33}}, "mean_stress_in_the_plane_GPa": -3.4}, "gap_eV": {"r²SCAN+rVV10": 2.69, "HSE06": 3.45}}, "uniform_reversal": {"by the layered hexagonal structure": {"motion": "Each buckled layer flattens, and buckles the other way.", "barrier_meV_per_formula_unit": {"r²SCAN+rVV10": 324.4, "r²SCAN": 331.8, "PBEsol": 290.7, "LDA": 291.7, "HSE06": 325.9}, "polarisation_uC_per_cm2": {"r²SCAN+rVV10": 122.5, "r²SCAN": 122.6, "PBEsol": 121.6, "LDA": 123.1}, "steepest_slope_as_a_field_there_and_back_MV_per_cm": {"r²SCAN+rVV10": [28.4, 27.9], "r²SCAN": [28.7, 28.3], "PBEsol": [25.7, 25.2], "LDA": [26.6, 26.0]}, "reversed_state's_energy_meV_per_formula_unit": {"r²SCAN+rVV10": -6.1, "r²SCAN": -5.8, "PBEsol": -5.9, "LDA": -6.4}, "r²SCAN+rVV10": {"anions'_mean_travel_against_the_cations_A": 1.164, "effective_charge_of_an_anion_over_that_travel_e": -2.97, "images": {"charge_switched_uC_per_cm2": [0.0, 7.6, 19.8, 38.7, 63.9, 91.9, 120.7, 150.6, 179.6, 205.6, 224.8, 237.1, 245.0], "energy_meV_per_formula_unit": [0.0, 14.9, 60.3, 135.7, 226.1, 297.7, 324.2, 296.2, 221.4, 129.1, 54.0, 8.8, -6.1], "largest_force_left_eV_per_A": 0.05}}, "top": {"r²SCAN+rVV10": {"a_A": 3.203, "c_A": 4.566, "c_over_a": 1.425, "mean_u": 0.4986, "least_and_most_buckling_of_a_column_A": [-0.02, 0.02], "volume_per_cation_site_A3": 20.29, "by_element": {"Al": {"coordination": 3.4, "bond_A": 1.825, "bader_charge_e": 2.52}, "Mg": {"coordination": 3.8, "bond_A": 1.97, "bader_charge_e": 1.7}, "Hf": {"coordination": 4.2, "bond_A": 2.015, "bader_charge_e": 2.31}, "N": {"coordination": 3.4, "bond_A": 1.869, "bader_charge_e": -2.35}}, "mean_stress_in_the_plane_GPa": -32.5}, "gap_eV": {"r²SCAN+rVV10": 1.24, "HSE06": 1.94}}}}, "lowest_free_path_found": {"search": "PET-MAD relaxed 10 paths, towards 1 reversed state. The one that was kept, by its r²SCAN+rVV10 top, began as the route by the layered hexagonal structure, taken by single columns. It has 22 high summits in PET-MAD, of which r²SCAN+rVV10 refined 1.", "barrier_meV_per_formula_unit": {"r²SCAN+rVV10": 71.1, "r²SCAN": 66.8, "PBEsol": 68.5, "LDA": 72.3, "HSE06": 66.5}, "r²SCAN+rVV10": {"barrier_eV_per_cell": 3.41, "barrier_over_the_lowest_uniform_one": 0.22, "columns_at_the_top": {"under a fifth of the way": 17, "on their way": 1, "over four fifths of the way": 6}}, "top": {"r²SCAN+rVV10": {"a_A": 3.203, "c_A": 5.193, "c_over_a": 1.621, "mean_u": 0.4438, "least_and_most_buckling_of_a_column_A": [-0.72, 0.73], "volume_per_cation_site_A3": 23.08, "by_element": {"Al": {"coordination": 3.9, "bond_A": 1.888, "bader_charge_e": 2.5}, "Mg": {"coordination": 3.9, "bond_A": 2.051, "bader_charge_e": 1.69}, "Hf": {"coordination": 4.0, "bond_A": 2.03, "bader_charge_e": 2.31}, "N": {"coordination": 3.8, "bond_A": 1.927, "bader_charge_e": -2.33}}, "mean_stress_in_the_plane_GPa": -3.4}, "gap_eV": {"r²SCAN+rVV10": 2.65, "HSE06": 3.41}}}, "changes": {"from": "AlN with Mg on 16.7% of the cation sites and Hf on 16.7% of the cation sites, as a (0001) film at 0% biaxial strain", "the barrier to uniform reversal by the layered hexagonal structure, in meV per formula unit": {"r²SCAN+rVV10": 69.7, "r²SCAN": 68.4, "PBEsol": 68.0, "LDA": 70.6, "HSE06": 68.3, "methods_agree_on_the_sign": "yes"}, "the barrier on the lowest free path found, in meV per formula unit": {"r²SCAN+rVV10": 6.7, "r²SCAN": 4.8, "PBEsol": 5.5, "LDA": 7.5, "HSE06": 5.5, "methods_agree_on_the_sign": "yes"}, "the polarisation that reverses by the layered hexagonal structure, in μC/cm²": {"r²SCAN+rVV10": 6.1, "r²SCAN": 5.9, "PBEsol": 6.4, "LDA": 6.7, "methods_agree_on_the_sign": "yes"}}, "r²SCAN+rVV10_structure_at_the_top_by_the_layered_hexagonal_structure": {"cell_A": [[9.61, 0.0, 0.0], [0.0, 11.097, 0.0], [0.0, 0.0, 9.131]], "fractional_positions": {"Al": "0.9960 0.0151 0.9737; 0.1638 0.2466 0.9768; 0.9987 0.1635 0.2304; 0.9881 0.0046 0.4689; 0.1606 0.2459 0.4677; 0.9987 0.1679 0.7132; 0.1607 0.4112 0.7158; 0.9986 0.6763 0.2201; 0.1668 0.9333 0.2243; 0.9934 0.5005 0.4727; 0.9935 0.6684 0.7213; 0.1635 0.9321 0.7182; 0.3319 0.1669 0.2339; 0.5007 0.4027 0.2266; 0.5062 0.2426 0.4883; 0.3369 0.4956 0.9609; 0.5062 0.7460 0.9425; 0.4986 0.9245 0.2166; 0.5123 0.7542 0.5007; 0.5013 0.9185 0.7273; 0.8316 0.2434 0.9564; 0.6637 0.1560 0.2253; 0.6697 0.9931 0.4734; 0.8278 0.2430 0.4872; 0.6696 0.1561 0.7208; 0.8356 0.4117 0.7151; 0.6648 0.4994 0.9454; 0.8349 0.9246 0.1978; 0.6715 0.5013 0.4985; 0.8291 0.7580 0.4828; 0.6769 0.6691 0.7268; 0.8358 0.9219 0.7445", "Mg": "0.1652 0.4104 0.2264; 0.3372 0.0027 0.9669; 0.3421 0.0060 0.4762; 0.3264 0.1651 0.7117; 0.5048 0.4143 0.7199; 0.3353 0.6672 0.7210; 0.6623 0.9924 0.9710; 0.8290 0.7577 0.9607", "Hf": "0.0004 0.4957 0.9700; 0.1700 0.7647 0.9598; 0.1628 0.7598 0.4797; 0.5005 0.2476 0.9569; 0.3391 0.6657 0.2161; 0.3362 0.4886 0.4823; 0.8288 0.4064 0.2315; 0.6725 0.6688 0.2165", "N": "0.9977 0.0035 0.2218; 0.1606 0.2394 0.2271; 0.9931 0.1678 0.4735; 0.1473 0.4126 0.4737; 0.9969 0.0059 0.7195; 0.1529 0.2534 0.7161; 0.9971 0.1767 0.9691; 0.1789 0.4110 0.9673; 0.9977 0.5138 0.2158; 0.1595 0.7626 0.2197; 0.9865 0.6623 0.4744; 0.1548 0.9320 0.4662; 0.9964 0.5013 0.7263; 0.1554 0.7598 0.7182; 0.9993 0.6705 0.9659; 0.1544 0.9351 0.9746; 0.3351 0.0025 0.2252; 0.5041 0.2426 0.2195; 0.3341 0.1853 0.4623; 0.5209 0.4071 0.4720; 0.3339 0.9897 0.7169; 0.5111 0.2411 0.7238; 0.3223 0.1717 0.9816; 0.5021 0.4274 0.9714; 0.3435 0.4888 0.2285; 0.5044 0.7627 0.2223; 0.3472 0.6713 0.4650; 0.5108 0.9102 0.4732; 0.3228 0.4939 0.7110; 0.5140 0.7488 0.7199; 0.3441 0.6590 0.9759; 0.4958 0.9009 0.9688; 0.6671 0.9952 0.2265; 0.8294 0.2321 0.2264; 0.6677 0.1596 0.4727; 0.8330 0.4129 0.4727; 0.6697 0.9949 0.7162; 0.8305 0.2489 0.7157; 0.6781 0.1621 0.9710; 0.8188 0.4068 0.9724; 0.6541 0.4912 0.2231; 0.8452 0.7626 0.2267; 0.6709 0.6636 0.4694; 0.8349 0.9169 0.4713; 0.6817 0.5054 0.7195; 0.8351 0.7550 0.7159; 0.6639 0.6590 0.9719; 0.8449 0.9256 0.9693"}}, "run_times": ["one route's r²SCAN+rVV10 relaxations and elastic bands in our DFT code, with starts and steps from PET-MAD (96 atoms): 603 s on 8 vCPUs (AMD EPYC 9755).", "a search for paths with PET-MAD, and its r²SCAN+rVV10 saddles in our DFT code, 2 runs (96 atoms): 2,632 to 5,136 s each on 16 vCPUs (AMD EPYC 9755, Intel Xeon 6975P-C).", "r²SCAN+rVV10 single points in our DFT code, with a search for lower electronic states and Bader charges (96 atoms): 571 s on 8 vCPUs (AMD EPYC 9755).", "the phases, bands and saddle relaxed again in r²SCAN, in our DFT code, with steps from PET-MAD (96 atoms): 472 s on 8 vCPUs (AMD EPYC 9755).", "r²SCAN single points in our DFT code, with a search for lower electronic states (96 atoms): 218 s on 8 vCPUs (AMD EPYC 9755).", "the phases, bands and saddle relaxed again in PBEsol, in our DFT code, with steps from PET-MAD (96 atoms): 406 s on 8 vCPUs (AMD EPYC 9755).", "PBEsol single points in our DFT code, with a search for lower electronic states (96 atoms): 53 s on 8 vCPUs (AMD EPYC 9755).", "the phases, bands and saddle relaxed again in LDA, in our DFT code, with steps from PET-MAD (96 atoms): 540 s on 8 vCPUs (AMD EPYC 9755).", "LDA single points in our DFT code, with a search for lower electronic states (96 atoms): 60 s on 8 vCPUs (AMD EPYC 9755).", "HSE06 single points in our DFT code, with a search for lower electronic states (96 atoms): 61 s on one H100.", "r²SCAN+rVV10 single points in our DFT code, with a search for lower electronic states and Berry phases (96 atoms): 545 s on 8 vCPUs (AMD EPYC 9755).", "r²SCAN single points in our DFT code, with a search for lower electronic states and Berry phases (96 atoms): 425 s on 8 vCPUs (AMD EPYC 9755).", "PBEsol single points in our DFT code, with a search for lower electronic states and Berry phases (96 atoms): 151 s on 8 vCPUs (AMD EPYC 9755).", "LDA single points in our DFT code, with a search for lower electronic states and Berry phases (96 atoms): 108 s on 8 vCPUs (AMD EPYC 9755)."]}